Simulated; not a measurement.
{"formula": "Cu2Ga2Te3S", "space_group": "C2", "property": "point defect", "of": {"defect": "interstitial H"}, "method": {"name": "HSE06 supercell at one k-point, with the atoms held where r²SCAN+rVV10 left them after a search in PBEsol, and corrected for its size", "program": "VASP 6.6.1, with our DFT code for the band gap and the permittivities, and pydefect 0.10.1 for the correction", "known_error": "Hydrogen's levels were 0.09 eV from measured ones on average in eight semiconductors."}, "notes": ["Charges from +1 to −3 were calculated, in a supercell of 48 atoms whose images lie 10.9 Å apart. There, at one mean-value k-point, away from Γ, VASP relaxed 18 defect structures with PBEsol, and then, with r²SCAN+rVV10, the best at each charge that the defect held. A relaxation stops, often at its first step in the second functional, once it is predicted to gain under 4 meV more in the first or 8 meV in the second, and that gain is counted. One that runs out of steps may have up to 50 meV left. The size correction (after Kumagai and Oba) uses a static permittivity of 12.4 to 13.4 by axis.", "Only its likeliest places were calculated, so a lower one may have been missed. Only the nearest neighbours are listed, so longer bonds may be left out.", "The remaining notes are on the crystal's structure and ground state.", "r²SCAN+rVV10 puts Cu's and Ag's filled d levels too high, so such a compound's gap is typically 0.6 to 1.1 eV too narrow, and can close."], "caution": "Some of these results are doubtful; see the notes after them.", "structure": {"cell": {"a": 12.885, "b": 5.837, "c": 5.816, "beta": 116.17}, "sites": [["Cu", "4c", 0.113, 0, 0.8357], ["Ga", "4c", 0.1194, 0.4545, 0.3866], ["Te", "2a", 0, 0.7312, 0], ["Te", "4c", 0.2495, 0.7221, 0.7656], ["S", "2b", 0, 0.2252, 0.5]], "relaxed_in": "r²SCAN+rVV10", "starting_structure": "a calculated one, made by putting other elements into a structure from the Materials Project or the Crystallography Open Database and relaxing it with the learned potential PET-OMat"}, "values": {"host_band_gap_eV": 1.48, "stable_charges": [1, -1], "transition_levels": [{"charges": "+1/-1", "above_valence_band_eV": 0.75, "below_conduction_band_eV": 0.73}]}, "ground_state": {"method": "r²SCAN+rVV10", "program": "our DFT code", "energy_above_hull_meV_per_atom": 29, "magnetic_order": "none"}, "notes_on_the_results": {"notes": ["VASP then ran HSE06 on three of the defect's structures and on the perfect cell, with the atoms held. Those are the states that were stable in r²SCAN or might become so, and the hybrid hasn't tested any other charge. The valence-band top is the perfect cell's highest level, moved by r²SCAN's step from its k-point to the true top, and the gap of 1.5 eV is HSE06's by our DFT code. These values leave out spin–orbit coupling, which narrows the ground state's gap by 0.09 eV.", "As the Fermi level rises through the gap, the defect's charge goes from +1 to −1. (+1/−1) lies 0.75 eV above the valence-band top and 0.73 eV below the conduction-band bottom. It takes more than one electron at once (negative U), and there the charge 0 lies 0.71 eV higher by a hydrogen-like estimate.", "Counting from the valence-band top, the study from r²SCAN+rVV10's energies, in the same gap, has (+1/−1) at 0.70 eV.", "At a charge of +1, it has 1 S at 1.40 Å, and one Cu atom has moved 0.8 Å away from it. At a charge of −1, it has 2 Ga at 1.79 Å.", "At a charge of −3 at least one starting structure didn't settle, or rearranged the whole cell, and is left out."]}, "run_times": {"this_property": ["Our DFT code, r²SCAN single point, 2 runs (8 atoms): 10 s (48 k-points) and 20 s (200 k-points) on 4 vCPUs (AMD EPYC).", "Our DFT code, r²SCAN single point with band energies, 2 runs (8 atoms): 8 s (5×5×5 k-mesh, bands at 4 k-points) and 17 s (135 k-points, bands at 179 k-points) on 16 vCPUs.", "Our DFT code, r²SCAN single point with band energies (8 atoms, 135 k-points, bands at 5 k-points): 18 s on 4 vCPUs (AMD EPYC).", "Our DFT code, HSE06 single point with band energies (8 atoms, 75 k-points, bands at 2 k-points): 91 s on 16 vCPUs (AMD EPYC).", "Our DFT code, r²SCAN DFPT Γ-point phonons, permittivity and Born charges with their ground state (8 atoms, 135 k-points, 320-point k-mesh for the density and further k-points of its own for the field's response): 5.6 min on 4 vCPUs (AMD EPYC 9R45).", "pydefect, finite-size charge corrections, 23 runs: 2 to 4 s each on 4 vCPUs, summing to 63 s.", "Its runs, timed or not, include those on the perfect crystal, and the semilocal search for the defect's structures."]}}